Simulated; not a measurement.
{"material": "amorphous SiO₂/largely crystalline HfO₂ with an oxide layer of 50% Hg and 50% Zr", "family": "dipole layers between amorphous silica and largely crystalline hafnia", "design": {"dopant": "Zr", "codopant": "Hg", "share": 50}, "added_cations_1e14_per_cm2": {"Hg": 3.63, "Zr": 3.63}, "method": "Learned potentials made this structure. NEP89 quenched the two films, and PET-MAD relaxed them, and then, with every mass set to 25 u, melted the middle of the stack at 5000 K, held it at 3200 K for 4.5 ps, cooled it to 1400 K in 9 ps and then to 100 K, and relaxed it. r²SCAN at 500 eV (PAW, Γ point, dipole correction) then relaxed it for up to 12 steps, towards 0.12 eV/Å. Atoms tagged 0 stayed where the potentials put them, and those tagged 2 moved as one body. The undoped stacks' and crystalline oxides' values were calculated beforehand in the DFT code, with the same PAW files. A threshold shift is the vacuum step of a blank, which is the same stack with a layer of HfO₂, less this stack's.", "check_against_measurements": "This method missed its check: for six elements, differences between mean shifts were 0.32 V off, where 0.25 was allowed and predicting no change gives 0.44. That supports a large change's direction, and not its size. The other quantities are unchecked. No measured shift was compared for Hg. No measured shift was compared for Zr.", "limits": "There is no silicon channel, gate metal or fixed charge, and the layer was put at the interface by hand. The potentials have no explicit long-range electrostatics. PET-MAD's energies favour large dipoles more than r²SCAN's do, so it probably exaggerates differences between layers. The slab's free faces can set its gap. The melt's height is fixed by an assumed volume for each oxide, which the added thickness mostly repeats.", "note": "This is one small glass. Its step scatters from glass to glass by 0.6 to 1.2 V, depending on the layer, so only the mean of many is a prediction. A state's shares are as the DFT code divides it among the atoms, and another division would give other shares.", "zero_of_the_shifts": "The blank only adds HfO₂ to HfO₂, which should shift nothing, yet its vacuum step lies 0.26 ± 0.05 V from that of the stack with no layer, for an unknown cause. So the zero of these shifts is unsure by about that much, and those from the blank were mostly more negative than the measured ones.", "r2SCAN": {"vacuum_step_hafnia_less_silica_eV": -0.992, "slab_gap_eV": 0.819, "highest_filled_state_shares": {"O": 0.91, "Si": 0.0, "Hf": 0.01, "Hg": 0.06, "Zr": 0.02}, "lowest_empty_state_shares": {"O": 0.5, "Si": 0.01, "Hf": 0.01, "Hg": 0.47, "Zr": 0.0}, "threshold_shift_V": -0.377, "largest_force_left_eV_per_angstrom": 0.399, "dopants": {"Hg": {"effective_coordination_number": 2.75, "oxygen_bond_angstrom": 2.176, "share_of_its_oxygens_on_Si": 0.38, "share_of_its_oxygens_on_Hf": 0.5}, "Zr": {"effective_coordination_number": 4.89, "oxygen_bond_angstrom": 2.061, "share_of_its_oxygens_on_Si": 0.47, "share_of_its_oxygens_on_Hf": 0.53}}, "Si_O_Si_bridges": 42, "oxygens_on_one_Si": 12, "O_O_bonds": 0}, "structure_from_the_learned_potentials": {"cell_angstrom": [10.5, 10.5, 29.0], "elements": "O O Si O O O O Si Si O O Si O O O Si O O Si Si Si O O Si O O O Si O O Si Si O O O O O Si Si O O O Si Si O O Si O O Si O O O O O O O O O Si O Si Si O O O O Si Si O O Si Hf O O O Hf Hf O O O Hf O Hf O Hf Hf O O Hf Hf O O O O Hf O O O O Hf Hf O Hf Hf O O O O O O O O O Hf Hf Hf Hf O O O O O Hf O O Hf O O O O Hf O O O Hf Hf O O O Hf O O O O O Hg O Zr O O Hg O O Hg Zr O O Zr O O O Zr Hg", "tags": "10001011101011000110110111110011001110110101000100010101111001010000100011221212111121222222212221121212211211221112122212211111111212221122122111111111111111111111", "positions_angstrom": [[9.802, 2.551, 10.926], [0.514, 7.755, 8.048], [7.578, 5.099, 6.086], [5.448, 2.96, 7.44], [9.918, 10.446, 11.21], [6.96, 9.418, 5.869], [9.24, 7.876, 11.613], [8.747, 3.6, 11.643], [2.625, 0.55, 9.515], [1.35, 4.02, 5.502], [7.848, 9.619, 12.923], [0.034, 3.964, 6.486], [1.23, 1.34, 9.71], [4.867, 9.241, 12.568], [3.249, 5.728, 5.732], [6.077, 6.374, 8.34], [7.47, 6.648, 5.512], [9.854, 6.21, 9.736], [10.175, 1.17, 10.146], [3.808, 7.034, 6.496], [6.066, 3.127, 10.673], [7.6, 3.623, 10.457], [5.039, 7.69, 5.667], [2.172, 7.292, 15.54], [1.077, 6.571, 11.757], [7.645, 9.724, 10.337], [6.128, 1.49, 10.604], [5.311, 5.675, 11.426], [6.71, 7.757, 7.773], [0.316, 5.029, 7.678], [6.377, 0.062, 9.786], [4.078, 9.355, 11.203], [4.504, 6.445, 7.87], [2.979, 3.756, 7.573], [8.264, 3.088, 13.106], [3.1, 0.154, 11.01], [9.368, 5.104, 11.952], [4.164, 3.02, 8.397], [9.992, 6.47, 11.329], [0.564, 0.21, 18.068], [4.05, 3.232, 5.249], [2.005, 6.118, 9.412], [5.555, 2.891, 5.834], [8.68, 9.418, 11.552], [9.461, 0.794, 8.68], [3.743, 1.508, 8.806], [9.966, 0.881, 7.151], [5.117, 9.563, 9.945], [0.534, 10.145, 6.838], [2.902, 4.169, 5.982], [2.411, 9.718, 8.577], [5.985, 6.136, 9.955], [6.595, 4.036, 5.322], [5.665, 4.124, 11.92], [0.008, 2.388, 6.874], [3.822, 3.612, 14.989], [5.93, 6.647, 12.529], [3.676, 5.685, 11.393], [3.085, 8.109, 10.88], [0.559, 6.25, 8.689], [9.084, 4.483, 5.92], [2.832, 2.328, 15.05], [1.488, 8.949, 7.492], [4.835, 3.645, 9.712], [8.576, 0.774, 6.34], [6.12, 1.372, 5.659], [6.996, 5.216, 7.622], [7.029, 0.372, 6.595], [2.476, 6.628, 10.895], [2.605, 8.134, 6.606], [6.599, 0.377, 8.219], [6.583, 7.89, 6.149], [1.678, 1.909, 18.382], [2.988, 9.142, 20.122], [6.54, 5.536, 23.743], [1.621, 0.288, 21.937], [4.452, 3.8, 19.58], [2.732, 9.035, 22.218], [9.486, 5.163, 15.626], [9.398, 3.787, 21.738], [5.55, 1.904, 19.62], [1.79, 5.598, 18.46], [0.23, 1.961, 19.869], [9.703, 3.777, 19.64], [4.097, 2.038, 23.707], [1.766, 8.988, 18.456], [0.145, 0.285, 23.324], [4.151, 0.289, 21.743], [9.346, 2.038, 23.698], [2.735, 2.038, 22.227], [7.982, 5.536, 22.215], [9.344, 5.541, 23.694], [6.541, 9.031, 23.743], [3.015, 2.121, 19.94], [1.288, 2.036, 23.751], [5.396, 0.282, 23.328], [4.148, 3.785, 21.743], [5.595, 9.062, 19.868], [8.167, 0.364, 18.271], [6.867, 3.784, 21.936], [4.576, 7.299, 19.684], [5.395, 7.283, 23.321], [0.27, 8.998, 19.895], [5.396, 3.784, 23.328], [7.983, 2.035, 22.22], [8.231, 5.548, 20.062], [3.018, 5.428, 20.145], [1.618, 3.786, 21.937], [5.59, 5.517, 19.858], [3.453, 4.384, 17.879], [9.395, 7.285, 21.732], [6.868, 0.284, 21.933], [0.277, 5.58, 19.908], [3.671, 0.948, 14.898], [7.118, 2.164, 18.207], [0.143, 3.786, 23.326], [7.142, 8.967, 18.135], [2.732, 5.538, 22.221], [1.287, 5.538, 23.745], [9.399, 0.29, 21.736], [0.563, 7.337, 18.008], [4.146, 7.283, 21.737], [6.54, 2.032, 23.747], [4.484, 0.205, 19.582], [8.257, 2.116, 20.109], [5.64, 9.043, 15.291], [9.628, 0.254, 19.623], [3.134, 0.176, 18.034], [7.988, 7.243, 14.414], [2.055, 5.88, 16.407], [6.212, 5.35, 16.087], [0.143, 7.285, 23.318], [8.243, 8.882, 19.922], [1.614, 7.286, 21.926], [4.098, 9.034, 23.693], [7.982, 9.035, 22.213], [7.002, 5.471, 18.29], [5.86, 3.78, 18.096], [6.866, 7.285, 21.926], [1.289, 9.033, 23.743], [9.647, 7.236, 19.574], [9.347, 9.036, 23.688], [4.096, 5.538, 23.698], [8.394, 3.797, 18.108], [0.69, 7.563, 14.942], [5.625, 10.379, 17.687], [8.082, 0.392, 15.481], [3.112, 7.316, 18.379], [4.224, 10.029, 16.158], [8.487, 6.919, 17.874], [5.924, 7.275, 18.067], [7.316, 4.183, 14.656], [3.581, 6.821, 14.842], [2.539, 8.752, 16.301], [0.174, 0.681, 14.929], [4.171, 5.202, 16.034], [8.361, 8.949, 16.497], [2.054, 2.212, 16.459], [6.417, 8.278, 13.595], [1.59, 2.545, 13.98], [7.046, 2.061, 16.183], [0.799, 3.775, 18.263], [9.333, 7.19, 15.778], [0.3, 3.944, 14.785]]}, "structure_after_r2SCAN": {"cell_angstrom": [10.5, 10.5, 29.0], "elements": "O O Si O O O O Si Si O O Si O O O Si O O Si Si Si O O Si O O O Si O O Si Si O O O O O Si Si O O O Si Si O O Si O O Si O O O O O O O O O Si O Si Si O O O O Si Si O O Si Hf O O O Hf Hf O O O Hf O Hf O Hf Hf O O Hf Hf O O O O Hf O O O O Hf Hf O Hf Hf O O O O O O O O O Hf Hf Hf Hf O O O O O Hf O O Hf O O O O Hf O O O Hf Hf O O O Hf O O O O O Hg O Zr O O Hg O O Hg Zr O O Zr O O O Zr Hg", "tags": "10001011101011000110110111110011001110110101000100010101111001010000100011221212111121222222212221121212211211221112122212211111111212221122122111111111111111111111", "positions_angstrom": [[9.899, 2.716, 10.726], [0.514, 7.755, 8.048], [7.578, 5.099, 6.086], [5.448, 2.96, 7.44], [9.84, 10.671, 11.304], [6.96, 9.418, 5.869], [9.4, 7.998, 11.5], [8.775, 3.703, 11.404], [2.649, 0.534, 9.509], [1.35, 4.02, 5.502], [7.792, 9.598, 12.822], [0.034, 3.964, 6.486], [1.257, 1.332, 9.696], [4.77, 9.34, 12.74], [3.249, 5.728, 5.732], [6.077, 6.374, 8.34], [7.47, 6.648, 5.512], [9.852, 6.192, 9.726], [10.202, 1.259, 10.066], [3.808, 7.034, 6.496], [6.101, 3.142, 10.619], [7.612, 3.672, 10.265], [5.039, 7.69, 5.667], [2.062, 7.362, 14.951], [1.103, 6.494, 11.743], [7.732, 9.736, 10.217], [6.209, 1.506, 10.608], [5.304, 5.678, 11.378], [6.71, 7.757, 7.773], [0.316, 5.029, 7.678], [6.405, 0.071, 9.785], [4.076, 9.368, 11.307], [4.504, 6.445, 7.87], [2.979, 3.756, 7.573], [8.329, 3.024, 12.82], [3.074, 0.133, 11.017], [9.288, 5.186, 11.905], [4.164, 3.02, 8.397], [10.028, 6.516, 11.299], [0.309, 0.239, 17.486], [4.05, 3.232, 5.249], [2.013, 6.156, 9.396], [5.555, 2.891, 5.834], [8.668, 9.447, 11.49], [9.461, 0.794, 8.68], [3.743, 1.508, 8.806], [9.966, 0.881, 7.151], [5.177, 9.569, 10.098], [0.534, 10.145, 6.838], [2.902, 4.169, 5.982], [2.411, 9.718, 8.577], [6.003, 6.128, 9.941], [6.595, 4.036, 5.322], [5.776, 4.15, 11.886], [0.008, 2.388, 6.874], [3.56, 3.653, 14.374], [5.817, 6.727, 12.447], [3.675, 5.587, 11.332], [3.142, 8.074, 10.971], [0.559, 6.25, 8.689], [9.084, 4.483, 5.92], [2.625, 2.33, 14.495], [1.488, 8.949, 7.492], [4.827, 3.633, 9.722], [8.576, 0.774, 6.34], [6.12, 1.372, 5.659], [6.996, 5.216, 7.622], [7.029, 0.372, 6.595], [2.509, 6.599, 10.888], [2.605, 8.134, 6.606], [6.599, 0.377, 8.219], [6.583, 7.89, 6.149], [1.403, 1.944, 17.798], [2.762, 9.206, 19.518], [6.281, 5.579, 23.155], [1.362, 0.331, 21.349], [4.188, 3.852, 19.017], [2.473, 9.078, 21.631], [9.446, 5.212, 15.38], [9.138, 3.829, 21.15], [5.304, 2.015, 19.216], [1.538, 5.628, 17.872], [-0.036, 1.995, 19.272], [9.462, 3.834, 19.062], [3.838, 2.081, 23.119], [1.519, 9.033, 17.876], [-0.114, 0.327, 22.736], [3.892, 0.331, 21.155], [9.087, 2.08, 23.11], [2.476, 2.08, 21.64], [7.723, 5.578, 21.627], [9.086, 5.583, 23.106], [6.282, 9.074, 23.156], [2.759, 2.136, 19.318], [1.03, 2.079, 23.163], [5.137, 0.325, 22.74], [3.889, 3.828, 21.156], [5.345, 9.156, 19.124], [7.895, 0.374, 17.699], [6.608, 3.826, 21.348], [4.292, 7.351, 19.106], [5.136, 7.326, 22.733], [0.037, 9.016, 19.312], [5.136, 3.827, 22.741], [7.724, 2.078, 21.633], [7.98, 5.633, 19.472], [2.751, 5.458, 19.545], [1.359, 3.829, 21.35], [5.319, 5.546, 19.287], [3.195, 4.422, 17.283], [9.136, 7.327, 21.144], [6.609, 0.327, 21.346], [0.017, 5.648, 19.276], [3.531, 0.998, 14.374], [6.828, 2.181, 17.777], [-0.116, 3.828, 22.739], [6.794, 8.999, 17.496], [2.473, 5.58, 21.633], [1.028, 5.581, 23.157], [9.14, 0.332, 21.148], [0.255, 7.4, 17.343], [3.887, 7.326, 21.149], [6.281, 2.075, 23.159], [4.216, 0.327, 19.027], [7.996, 2.136, 19.507], [5.748, 9.039, 15.398], [9.388, 0.257, 19.053], [2.898, 0.198, 17.413], [7.951, 7.123, 14.096], [1.875, 5.939, 15.802], [5.984, 5.465, 15.599], [-0.116, 7.328, 22.731], [7.972, 8.936, 19.315], [1.355, 7.329, 21.339], [3.839, 9.076, 23.106], [7.723, 9.077, 21.625], [6.724, 5.51, 17.747], [5.588, 3.775, 17.502], [6.607, 7.328, 21.338], [1.03, 9.075, 23.156], [9.35, 7.302, 19.002], [9.088, 9.079, 23.101], [3.837, 5.581, 23.111], [8.11, 3.856, 17.596], [0.582, 7.636, 14.359], [5.412, 10.802, 17.164], [8.253, 0.537, 15.345], [2.809, 7.346, 17.822], [4.046, 10.118, 15.688], [8.134, 7.086, 17.294], [5.622, 7.289, 17.537], [7.305, 4.236, 14.426], [3.474, 6.871, 14.289], [2.422, 8.792, 15.738], [-0.511, 1.36, 13.369], [3.962, 5.211, 15.482], [8.513, 9.123, 15.918], [1.801, 2.265, 15.866], [6.386, 8.243, 13.612], [1.374, 2.583, 13.39], [7.202, 2.211, 15.62], [0.547, 3.805, 17.668], [9.366, 7.258, 15.423], [0.289, 4.074, 14.493]]}, "run_times": ["melt and quench of 2 cells with the learned potential PET-MAD, 64 runs (164 atoms): 2,432 to 6,068 s each on 4 vCPUs (AMD EPYC, Intel Xeon).", "r²SCAN relaxation, 117 runs (164 atoms): 139 to 2,108 s each on 16 vCPUs (AMD EPYC, Intel Xeon).", "HSE06 single point, 2 runs (164 atoms): 415 to 482 s each on 16 vCPUs (AMD EPYC)."]}